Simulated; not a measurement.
{"formula": "Ag2MgSiTe4", "space_group": "I-42m", "property": "point defect", "of": {"defect": "Eu on Ag's site"}, "method": {"name": "r²SCAN+rVV10 supercell at one k-point, searched from several starting structures in PBEsol, corrected for its size, and set against HSE06's band edges", "program": "VASP 6.6.1, with our DFT code for the band edges and the permittivity, and pydefect 0.10.1 for the correction", "known_error": "Levels of a 4f shell weren't checked against measurement, but in r²SCAN Eu's lay 1.1 and 2.9 eV nearer the valence band, in two crystals, than an empirical model of spectra puts them; formation energies were 0.5 eV off for Schottky and Frenkel pairs, nearly all in halides, and a like calculation of neutral oxygen vacancies was 0.8 eV off."}, "notes": ["Charges from +2 to 0 were calculated, in a supercell of 48 atoms whose images lie 11.7 Å apart. There, at one mean-value k-point, away from Γ, VASP relaxed nine defect structures with PBEsol, and then, with r²SCAN+rVV10, the best at each charge that the defect held. A relaxation stops, often at its first step in the second functional, once it is predicted to gain under 4 meV more in the first or 8 meV in the second, and that gain is counted. One that runs out of steps may have up to 50 meV left. The size correction (after Kumagai and Oba) uses a static permittivity of 9.8 to 9.9 by axis.", "Where Eu has a partly filled d or f shell, its levels are less sure, since r²SCAN misplaces such a shell. Spin–orbit coupling is left out, though it is strong in the f shell of Eu. No run was made at a negative charge, since the search stops where PBEsol shows no level of the defect's own for more electrons, so such a state isn't ruled out.", "The remaining notes are on the crystal's structure and ground state.", "r²SCAN+rVV10 puts Cu's and Ag's filled d levels too high, so such a compound's gap is typically 0.6 to 1.1 eV too narrow, and can close.", "With spin–orbit coupling a gap in r²SCAN+rVV10 is usually too narrow, so it needn't be nearer the real one than the gap without."], "caution": "Some of these results are doubtful; see the notes after them.", "values": {"host_band_gap_eV": 1.42, "stable_charges": [1, 0], "further_charges_may_be_stable": true, "transition_levels": [{"charges": "+1/0", "above_valence_band_eV": null, "below_conduction_band_eV": null}], "formation_energy_with_fermi_level_at_valence_band_top_eV": {"+2": 1.49, "+1": 1.16, "0": 2.44}, "formation_energy_with_fermi_level_in_mid_gap_eV": 1.87, "growth_for_these_energies": {"favours_the_defect": "most", "chemical_potentials_from_elements_at_0_K_eV": {"Eu": -3.92, "Ag": -0.08}, "in_equilibrium_with": ["the phases into which the crystal would decompose, in its place", "solid MgTe from the Materials Project", "solid MgTe₂ from the Materials Project", "solid Si₂Te₃ from our own calculations", "solid Ag₈SiTe₆ from Alexandria", "solid EuAgTe₂ (structure by analogy)"]}, "unpaired_electrons": {"+1": 7, "0": 8}}, "structure": {"cell": {"a": 6.27, "c": 12.535}, "sites": [["Ag", "4d", 0, 0.5, 0.25], ["Mg", "2a", 0, 0, 0], ["Si", "2b", 0, 0, 0.5], ["Te", "8i", 0.2297, 0.2297, 0.3799]], "relaxed_in": "r²SCAN+rVV10", "starting_structure": "a calculated one, made by putting other elements into a structure from the Materials Project or the Crystallography Open Database and relaxing it with the learned potential PET-OMat"}, "ground_state": {"method": "r²SCAN+rVV10", "program": "our DFT code", "energy_above_hull_meV_per_atom": 30, "magnetic_order": "none"}, "notes_on_the_results": {"notes": ["Aligned by the mean electrostatic potential, HSE06's valence-band top lies 0.31 eV below r²SCAN+rVV10's, and its conduction-band bottom 0.14 eV above r²SCAN+rVV10's, whose gap is 0.97 eV with the supercell's settings. These values leave out spin–orbit coupling, which narrows the ground state's gap by 0.18 eV. Unless it is said below, a deep level stays put while those edges move, so its depth changes by that edge's shift.", "It isn't clear whether one of its orbitals shifts with a band edge from r²SCAN to HSE06, which leaves its donor level and its acceptor level unsettled.", "At a charge of +1, with seven unpaired electrons and 98% of the atoms' spin on one Eu, it has 4 Te at 3.06 to 3.12 Å, where Ag had 4 Te at 2.76 Å, and lies 0.3 Å off the site. At a charge of 0, with eight unpaired electrons and 93% of the atoms' spin on one Eu, it has 4 Te at 3.01 to 3.17 Å and 1 Ag at 3.65 Å, where Ag had 4 Te at 2.76 Å, and lies 0.6 Å off the site.", "These energies put the crystal 30 meV per atom above its competing phases of other formulas, which is within the functional's error, so it is taken as level with them, which narrows the chemical potentials' range or fixes them.", "These numbers aren't settled, and are only for information. Counted from the valence-band top, the runs put the level (+1/0) at 1.29 eV.", "At a charge of +2, where it isn't stable, the last carriers may be the band's own, which only so small a cell holds near the defect. Each charge's spin was set by Hund's rule. Only the nearest neighbours are listed, so longer bonds may be left out."]}, "run_times": {"this_property": ["Our DFT code, r²SCAN single point, 2 runs (8 atoms): 10 s (36 k-points) and 12 s (147 k-points) on 4 vCPUs (AMD EPYC).", "Our DFT code, r²SCAN single point with band energies, 2 runs (8 atoms, 36 k-points): 12 s (bands at 17 k-points) and 16 s (bands at 39 k-points) on 4 vCPUs (AMD EPYC).", "Our DFT code, HSE06 single point with band energies (8 atoms, 75 k-points, bands at 3 k-points): 78 s on 16 vCPUs (AMD EPYC).", "Our DFT code, r²SCAN single point with band energies (8 atoms, 75 k-points, bands at 4 k-points): 12 s on 4 vCPUs (Intel Xeon Platinum 8488C).", "Our DFT code, r²SCAN DFPT Γ-point phonons, permittivity and Born charges with their ground state (8 atoms, 5×5×5 k-mesh, 7×7×7 k-mesh for the density and further k-points of its own for the field's response): 4.6 min on 4 vCPUs (Intel Xeon 6975P-C).", "pydefect, finite-size charge corrections, 7 runs: 2 to 3 s each on 4 vCPUs (AMD EPYC), summing to 17 s.", "Its runs, timed or not, include those on the perfect crystal, and any on an element, but not those behind its hull of competing phases."]}}